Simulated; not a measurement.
{"formula": "V3Ga", "space_group": "Pm-3n", "property": "sound and Debye temperature", "units": {"Debye temperature": "K", "longitudinal speed of sound": "km/s", "transverse speed of sound": "km/s"}, "notes": ["The starting structure is a calculated one from the Materials Project, with 8 atoms in the primitive cell.", "Each ground state has the lowest of a few collinear magnetic orders, which needn't be the real crystal's.", "A method without structure_from relaxed the crystal itself. Its time sums all of its runs on this crystal, with any search of magnetic orders. A method with structure_from starts from that ground state, whose runs its time leaves out, and so does one with relaxed_again_from, which then relaxes the crystal by its own method. Runs on elements and free atoms, which many crystals share, are mostly left out too. Machines differ, so like runs' times can differ severalfold. K-points are counted before symmetry."], "notes_on_several_methods": [{"methods": ["B3LYP, from the polycrystal's moduli", "PBE0, from the polycrystal's moduli", "r²SCAN0, from the polycrystal's moduli", "r²SCANh, from the polycrystal's moduli"], "note": "With unscreened exchange a metal's shear constants may be further off."}, {"methods": ["B3LYP, from the polycrystal's moduli", "HSE06, from the polycrystal's moduli", "PBE0, from the polycrystal's moduli", "r²SCAN0, from the polycrystal's moduli", "r²SCANh, from the polycrystal's moduli"], "note": "Those differ slightly, which adds to the error of any difference between the runs, and can by itself fail a check."}], "calculated": {"GGAs": [{"method": "AM05, from the elastic constants", "program": "VASP 6.6.1", "structure_from": "AM05", "calculation": "Christoffel's equation for sound", "values": {"longitudinal speed of sound": 5.48, "transverse speed of sound": 1.63, "Debye temperature": 234}}, {"method": "PBEsol, from the elastic constants", "program": "our DFT code", "structure_from": "PBEsol", "calculation": "Christoffel's equation for sound", "magnetic_order_of_its_ground_state": "ferromagnetic, undecided", "values": {"longitudinal speed of sound": 5.5, "transverse speed of sound": 1.68, "Debye temperature": 242}, "vCPU_hours": 2.3, "longest_run": "Our DFT code, PBEsol relaxation in a fixed cell for the elastic constants (8 atoms, 14×14×14 k-mesh, spin-polarised, 6 steps): 4.6 min on 16 vCPUs (Intel Xeon)"}, {"method": "RPBE, from the elastic constants", "program": "our DFT code", "structure_from": "RPBE", "calculation": "Christoffel's equation for sound", "magnetic_order_of_its_ground_state": "ferromagnetic, undecided", "values": {"longitudinal speed of sound": 5.67, "transverse speed of sound": 2.46, "Debye temperature": 337}, "vCPU_hours": 1.1, "longest_run": "Our DFT code, RPBE relaxation in a fixed cell for the elastic constants (8 atoms, 14×14×14 k-mesh, spin-polarised, 5 steps): 2.1 min on 16 vCPUs (AMD EPYC)"}], "GGAs with dispersion forces": [{"method": "optB86b-vdW, from the elastic constants", "program": "VASP 6.6.1", "structure_from": "optB86b-vdW", "calculation": "Christoffel's equation for sound", "values": {"longitudinal speed of sound": 5.39, "transverse speed of sound": 1.53, "Debye temperature": 218}}, {"method": "optB88-vdW, from the elastic constants", "program": "VASP 6.6.1", "structure_from": "optB88-vdW", "calculation": "Christoffel's equation for sound", "values": {"longitudinal speed of sound": 5.25, "transverse speed of sound": 1.27, "Debye temperature": 180}}, {"method": "PBE+D3, from the elastic constants", "program": "our DFT code", "structure_from": "PBE+D3", "calculation": "Christoffel's equation for sound", "magnetic_order_of_its_ground_state": "ferromagnetic, undecided", "values": {"longitudinal speed of sound": 5.64, "transverse speed of sound": 2.01, "Debye temperature": 285}, "vCPU_hours": 1.6, "longest_run": "Our DFT code, PBE+D3 relaxation in a fixed cell for the elastic constants (8 atoms, 14×14×14 k-mesh, spin-polarised, 5 steps): 4.2 min on 16 vCPUs (Intel Xeon)"}, {"method": "rev-vdW-DF2, from the elastic constants", "program": "VASP 6.6.1", "structure_from": "rev-vdW-DF2", "calculation": "Christoffel's equation for sound", "values": {"longitudinal speed of sound": 5.36, "transverse speed of sound": 1.49, "Debye temperature": 213}}, {"method": "revPBE+D3, from the elastic constants", "program": "our DFT code", "structure_from": "revPBE+D3", "calculation": "Christoffel's equation for sound", "magnetic_order_of_its_ground_state": "ferromagnetic, undecided", "values": {"longitudinal speed of sound": 5.78, "transverse speed of sound": 2.21, "Debye temperature": 315}, "vCPU_hours": 1.1, "longest_run": "Our DFT code, revPBE+D3 relaxation in a fixed cell for the elastic constants (8 atoms, 15×15×15 k-mesh, spin-polarised, 5 steps): 2.3 min on 16 vCPUs (AMD EPYC)"}, {"method": "rVV10, from the elastic constants", "program": "VASP 6.6.1", "structure_from": "rVV10", "calculation": "Christoffel's equation for sound", "values": {"longitudinal speed of sound": 5.46, "transverse speed of sound": 1.77, "Debye temperature": 248}}, {"method": "vdW-DF-cx, from the elastic constants", "program": "VASP 6.6.1", "structure_from": "vdW-DF-cx", "calculation": "Christoffel's equation for sound", "values": {"longitudinal speed of sound": 5.46, "transverse speed of sound": 1.61, "Debye temperature": 231}}, {"method": "vdW-DF2, from the elastic constants", "program": "VASP 6.6.1", "structure_from": "vdW-DF2", "calculation": "Christoffel's equation for sound", "values": {"longitudinal speed of sound": 4.99, "transverse speed of sound": 0.999, "Debye temperature": 109}}, {"method": "vdW-DF3-opt2, from the elastic constants", "program": "VASP 6.6.1", "structure_from": "vdW-DF3-opt2", "calculation": "Christoffel's equation for sound", "values": {"longitudinal speed of sound": 5.38, "transverse speed of sound": 1.51, "Debye temperature": 215}}], "meta-GGAs": [{"method": "LAK, from the elastic constants", "program": "VASP 6.6.1", "structure_from": "LAK", "calculation": "Christoffel's equation for sound", "magnetic_order_of_its_ground_state": "antiferromagnetic", "values": {"longitudinal speed of sound": 6.04, "transverse speed of sound": 3.51, "Debye temperature": 472}}, {"method": "r²SCAN+D3, from the elastic constants", "program": "our DFT code", "structure_from": "r²SCAN+D3", "calculation": "Christoffel's equation for sound", "magnetic_order_of_its_ground_state": "antiferromagnetic", "values": {"longitudinal speed of sound": 5.88, "transverse speed of sound": 3.14, "Debye temperature": 437}, "vCPU_hours": 11, "longest_run": "Our DFT code, r²SCAN+D3 relaxation in a fixed cell for the elastic constants (8 atoms, 14×14×14 k-mesh, spin-polarised, 6 steps): 12 min on 16 vCPUs (AMD EPYC)", "notes_on_the_results": {"notes": ["These figures are from a single magnetic domain's constants, so the speeds along each axis depend on which domain that is."]}}, {"method": "r²SCAN+D4, from the elastic constants", "program": "our DFT code", "structure_from": "r²SCAN+D4", "calculation": "Christoffel's equation for sound", "magnetic_order_of_its_ground_state": "antiferromagnetic", "values": {"longitudinal speed of sound": 5.87, "transverse speed of sound": 3.18, "Debye temperature": 440}, "vCPU_hours": 11, "longest_run": "Our DFT code, r²SCAN+D4 relaxation in a fixed cell for the elastic constants (8 atoms, 14×14×14 k-mesh, spin-polarised, 6 steps): 13 min on 16 vCPUs (AMD EPYC)"}, {"method": "r²SCAN+rVV10, from the elastic constants", "program": "our DFT code", "structure_from": "r²SCAN+rVV10", "calculation": "Christoffel's equation for sound", "magnetic_order_of_its_ground_state": "antiferromagnetic", "values": {"longitudinal speed of sound": 5.89, "transverse speed of sound": 3.18, "Debye temperature": 441}, "vCPU_hours": 12, "longest_run": "Our DFT code, r²SCAN+rVV10 relaxation in a fixed cell for the elastic constants (8 atoms, 14×14×14 k-mesh, spin-polarised, 6 steps): 12 min on 16 vCPUs (AMD EPYC)"}, {"method": "r²SCAN, from the elastic constants", "program": "our DFT code", "structure_from": "r²SCAN", "calculation": "Christoffel's equation for sound", "magnetic_order_of_its_ground_state": "antiferromagnetic", "values": {"longitudinal speed of sound": 5.84, "transverse speed of sound": 3.19, "Debye temperature": 439}, "vCPU_hours": 15, "longest_run": "Our DFT code, r²SCAN relaxation in a fixed cell for the elastic constants (8 atoms, 14×14×14 k-mesh, spin-polarised, 6 steps): 16 min on 16 vCPUs (AMD EPYC)"}, {"method": "SCAN, from the elastic constants", "program": "VASP 6.6.1", "structure_from": "SCAN", "calculation": "Christoffel's equation for sound", "magnetic_order_of_its_ground_state": "antiferromagnetic", "values": {"longitudinal speed of sound": 5.87, "transverse speed of sound": 3.16, "Debye temperature": 438}}], "hybrid functionals": [{"method": "B3LYP, from the polycrystal's moduli", "program": "our DFT code", "structure_from": "B3LYP", "calculation": "small strains in a hybrid", "magnetic_order_of_its_ground_state": "antiferromagnetic", "values": {"Debye temperature": 443}, "vCPU_hours": 48, "longest_run": "Our DFT code, B3LYP relaxation in a fixed cell for the elastic constants (8 atoms, 108 k-points, spin-polarised, 4 steps): 19 min on 16 vCPUs (Intel Xeon)", "notes_on_the_results": {"notes": ["Our DFT code strained the relaxed crystal in B3LYP. Its largest moment is 1.70 μB. Its stresses are corrected for a coarse k-mesh by runs of r²SCAN.", "With 175 k-points on the coarse mesh in place of 108, the bulk and shear moduli are 113 and 67.0 GPa, and single strains' stiffnesses move by up to 4%."]}}, {"method": "HSE06, from the polycrystal's moduli", "program": "our DFT code", "structure_from": "HSE06", "calculation": "small strains in HSE06", "magnetic_order_of_its_ground_state": "antiferromagnetic", "caution": "Some of these results are doubtful; see the notes after them.", "values": {"Debye temperature": 475}, "vCPU_hours": 51, "longest_run": "Our DFT code, r²SCAN relaxation in a fixed cell for the elastic constants (8 atoms, 14×14×14 k-mesh, spin-polarised, 7 steps): 25 min on 16 vCPUs (Intel Xeon)", "notes_on_the_results": {"notes": ["Our DFT code strained the relaxed crystal in HSE06. Its largest moment is 1.79 μB. Its stresses are corrected for a coarse k-mesh by runs of r²SCAN.", "The constants are rough, as the moments change abruptly under strain.", "With 175 k-points on the coarse mesh in place of 108, the bulk and shear moduli are 119 and 78.0 GPa, and single strains' stiffnesses move by up to 1%."]}}, {"method": "PBE0, from the polycrystal's moduli", "program": "our DFT code", "structure_from": "PBE0", "calculation": "small strains in a hybrid", "magnetic_order_of_its_ground_state": "antiferromagnetic", "notes": ["Our DFT code strained the relaxed crystal in PBE0. Its largest moment is 1.79 μB. Its stresses are corrected for a coarse k-mesh by runs of r²SCAN."], "values": {"Debye temperature": 482}, "vCPU_hours": 36, "longest_run": "Our DFT code, r²SCAN relaxation in a fixed cell for the elastic constants (8 atoms, 14×14×14 k-mesh, spin-polarised, 7 steps): 24 min on 16 vCPUs (Intel Xeon)", "notes_on_the_results": {"notes": ["With 175 k-points on the coarse mesh in place of 108, the bulk and shear moduli are 121 and 83.0 GPa, and single strains' stiffnesses move by up to 11%."]}}, {"method": "r²SCAN0, from the polycrystal's moduli", "program": "our DFT code", "structure_from": "r²SCAN0", "calculation": "small strains in a hybrid", "magnetic_order_of_its_ground_state": "antiferromagnetic", "values": {"Debye temperature": 494}, "vCPU_hours": 36, "longest_run": "Our DFT code, r²SCAN relaxation in a fixed cell for the elastic constants (8 atoms, 14×14×14 k-mesh, spin-polarised, 6 steps): 28 min on 16 vCPUs (Intel Xeon)", "notes_on_the_results": {"notes": ["Our DFT code strained the relaxed crystal in r²SCAN0. Its largest moment is 1.96 μB. Its stresses are corrected for a coarse k-mesh by runs of r²SCAN.", "With 175 k-points on the coarse mesh in place of 108, the bulk and shear moduli are 120 and 86.7 GPa, and single strains' stiffnesses move by up to 10%."]}}, {"method": "r²SCANh, from the polycrystal's moduli", "program": "our DFT code", "structure_from": "r²SCANh", "calculation": "small strains in a hybrid", "magnetic_order_of_its_ground_state": "antiferromagnetic", "values": {"Debye temperature": 480}, "vCPU_hours": 31, "longest_run": "Our DFT code, r²SCAN relaxation in a fixed cell for the elastic constants (8 atoms, 14×14×14 k-mesh, spin-polarised, 7 steps): 14 min on 16 vCPUs (AMD EPYC)", "notes_on_the_results": {"notes": ["Our DFT code strained the relaxed crystal in r²SCANh. Its largest moment is 1.64 μB. Its stresses are corrected for a coarse k-mesh by runs of r²SCAN.", "With 175 k-points on the coarse mesh in place of 108, the bulk and shear moduli are 125 and 79.6 GPa, and single strains' stiffnesses move by up to 2%."]}}]}, "without_a_value": [{"methods": ["small strains in HSE06, on HSE06+D3 in our DFT code"], "why": "It ran, and gave no value of this that we count. Its report says: There are no reliable elastic constants in HSE06+D3. A cell's moments in r²SCAN differ between the two k-meshes, so it can't correct for the coarse k-mesh."}, {"methods": ["small strains in a hybrid, on HSEsol in our DFT code"], "why": "It ran, and gave no value of this that we count. Its report says: There are no reliable elastic constants in HSEsol. The change in r²SCAN's energies between the two k-meshes doesn't fit a stress that is linear in the strain, so it can't correct for the coarse k-mesh."}, {"methods": ["Christoffel's equation for sound, on LDA in our DFT code"], "why": "It ran, and gave no value of this that we count. Its report says: The crystal is mechanically unstable, and has no moduli: a strain in the proportions ε₁ = ε₂ = −0.5, ε₃ = 1 lowers its energy."}, {"methods": ["Christoffel's equation for sound, on BEEF-vdW in VASP"], "why": "It ran, and gave no value of this that we count. Its report says: Sound, from the elastic constants by VASP's BEEF-vdW: not settled. A strained cell lies 0.9 meV per atom higher than it would if its stress were linear in the strain, so the stresses give no reliable elastic constants. That can happen where a strain lets an open shell's orbitals or spins settle into another state, or where the crystal is near an instability."}, {"methods": ["Christoffel's equation for sound, on r²SCAN in VASP"], "why": "It ran, and gave no value of this that we count. Its report says: Sound, from the elastic constants by VASP's r²SCAN: not settled, since a strained cell's calculation failed."}, {"methods": ["Christoffel's equation for sound, on PBE in our DFT code"], "why": "It ran, and gave no value of this that we count. Its report says: Sound, from the elastic constants by our DFT code's PBE: not settled. A strained cell lies 0.7 meV per atom higher than it would if its stress were linear in the strain, so the stresses give no reliable elastic constants. That can happen where a strain lets an open shell's orbitals or spins settle into another state, or where the crystal is near an instability."}, {"methods": ["Christoffel's equation for sound, on PBE+U in our DFT code"], "why": "Our set-up doesn't run it: It has no ground state to start from. PBE+U's Hubbard U and elements' energies were fitted to oxides, and don't hold in an alloy."}, {"methods": ["Christoffel's equation for sound, on revTPSS in VASP"], "why": "Our set-up doesn't run it: It has no ground state to start from. The electrons settled in another state when the bands were calculated."}, {"methods": ["Christoffel's equation for sound, on MS2 in VASP"], "why": "It ran, and gave no value of this that we count. Its report says: Sound, from the elastic constants by VASP's MS2: not settled, since a strained cell's calculation failed."}, {"methods": ["Christoffel's equation for sound, on OFR2 in VASP"], "why": "It ran, and gave no value of this that we count. Its report says: Sound, from the elastic constants by VASP's OFR2: not settled, since a strained cell's calculation failed."}]}